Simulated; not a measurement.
{"material": "amorphous Si₀.₇Hf₀.₃O₂ on GaAs", "family": "amorphous insulators on silicon, germanium and other cubic channels", "design": {"channel": "GaAs", "host": "Si", "guest": "Hf", "share": 0.3, "nitrogen": 0}, "what": "one cell of amorphous Si₀.₇Hf₀.₃O₂", "formula": "Hf11O74Si26", "method": "Quenched from the melt with the learned potential PET-MAD, which also gave the vibrations, and relaxed with its cell in r²SCAN (our DFT code). The gap with vibrations is from one snapshot, so its difference from the gap at rest is noisy. A gap is at Γ. It passes over one filled level for every 20 anions, and up to as many empty ones that are spread over fewer than ten atoms. The optical permittivity is from r²SCAN in VASP.", "check_against_measurements": {"summary": "This method failed its check, against internal photoemission from one group on 12 channels and photoemission from seven groups on silicon. Between channels, a change in the insulator's conduction edge over the channel's valence edge was 0.68 eV off (root mean square), where 0.5 was allowed and predicting no change gives 0.70. A change of insulator was 0.69 eV off for electrons, against 0.64, and 0.87 for holes, against 0.92. Without silica, both were about twice as far off as predicting no change. Against internal photoemission, the conduction edges of insulators other than silica lay 0.5 eV too low on silicon, on average, and 0.5 eV too high on germanium. Barriers for holes were 0.7 eV too high on average, and Al₂O₃'s and HfO₂'s on silicon 0.9 to 2.3 eV too high. Nine of the alloy channels weren't compared, SiGe among them. The channel's gap, which the barrier for electrons subtracts, is unchecked, as are the density, the permittivity and the bonds.", "properties": {}}, "caveats": ["By our own rule, a cell is partly crystallised if its cations' strongest Bragg peak is over half a perfect crystal's. Glassy ones have 0.15 to 0.4 of it, and some lie between.", "The hybrid's gaps of these glasses can miss those of real films by about 2 eV either way. Silica's is 9.9 eV against a measured 8.9 (Afanas'ev and Stesmans, 2000)."], "quench_ps": 13.8, "partly_crystallised": false, "density_g_cm3": 3.914, "optical_permittivity_zz": 2.563, "gap_ev": {"r2scan": 5.406, "hse06": 6.572, "dielectric_dependent_pbe0": 8.76, "dielectric_dependent_pbe0_with_vibrations": 8.235}, "cations": {"Hf": {"anions_around": 5.364, "median_bond_angstrom": 2.063}, "Si": {"anions_around": 4.0, "median_bond_angstrom": 1.621}}, "largest_force_left_ev_angstrom": 0.02, "structure_from_learned_potential": {"lattice_angstrom": [[11.865, 0.0, 0.0], [0.0, 11.865, 0.0], [0.0, 0.0, 11.865]], "sites_fractional": [["O", 0.6173, 0.6452, 0.8195], ["Hf", 0.7014, 0.5343, 0.3818], ["O", 0.898, 0.8904, 0.2801], ["O", 0.3797, 0.8886, 0.056], ["Hf", 0.878, 0.6992, 0.9406], ["O", 0.6672, 0.4372, 0.9064], ["Hf", 0.377, 0.1035, 0.3406], ["O", 0.5494, 0.8498, 0.8407], ["O", 0.1396, 0.8946, 0.3411], ["Si", 0.2104, 0.1859, 0.6751], ["O", 0.8838, 0.2556, 0.3029], ["O", 0.5977, 0.2546, 0.8052], ["O", 0.4727, 0.1676, 0.21], ["Si", 0.2181, 0.2219, 0.0922], ["O", 0.9712, 0.3466, 0.9865], ["O", 0.5774, 0.2709, 0.0346], ["O", 0.4198, 0.0293, 0.8982], ["Si", 0.7941, 0.1988, 0.2175], ["Hf", 0.1702, 0.7374, 0.3155], ["O", 0.3108, 0.2471, 0.7397], ["O", 0.5948, 0.4479, 0.4735], ["Hf", 0.9381, 0.8414, 0.712], ["Si", 0.9112, 0.5614, 0.6951], ["O", 0.7803, 0.7984, 0.824], ["Si", 0.7602, 0.5862, 0.144], ["O", 0.5212, 0.8127, 0.4614], ["O", 0.0311, 0.7113, 0.2344], ["O", 0.2752, 0.3065, 0.182], ["Hf", 0.0534, 0.9332, 0.9678], ["Si", 0.9651, 0.4625, 0.0624], ["O", 0.6935, 0.883, 0.3436], ["O", 0.6775, 0.2691, 0.2253], ["O", 0.1932, 0.2465, 0.5526], ["O", 0.3011, 0.7407, 0.2125], ["O", 0.3007, 0.4665, 0.3433], ["Si", 0.6797, 0.1575, 0.7559], ["O", 0.2342, 0.5038, 0.8243], ["Si", 0.7964, 0.9685, 0.3289], ["O", 0.0686, 0.8322, 0.6142], ["Si", 0.3237, 0.9825, 0.6081], ["O", 0.6574, 0.5475, 0.2224], ["Si", 0.382, 0.8464, 0.1848], ["Si", 0.3231, 0.9938, 0.9879], ["O", 0.9762, 0.5746, 0.9896], ["O", 0.0859, 0.2284, 0.7292], ["O", 0.0304, 0.5586, 0.7626], ["O", 0.8197, 0.6871, 0.2189], ["Si", 0.3586, 0.3626, 0.2735], ["Si", 0.5576, 0.8882, 0.3526], ["O", 0.1609, 0.455, 0.6196], ["O", 0.2038, 0.1113, 0.293], ["O", 0.6174, 0.4683, 0.6912], ["O", 0.5055, 0.8303, 0.2382], ["Si", 0.1788, 0.9871, 0.2475], ["O", 0.6917, 0.6722, 0.4674], ["O", 0.4063, 0.4316, 0.5898], ["O", 0.813, 0.5497, 0.794], ["O", 0.855, 0.1997, 0.0951], ["O", 0.3437, 0.0565, 0.4986], ["O", 0.8581, 0.4896, 0.3808], ["O", 0.2087, 0.6712, 0.6856], ["O", 0.0761, 0.3745, 0.4288], ["O", 0.9949, 0.1161, 0.947], ["Si", 0.1833, 0.7643, 0.5884], ["O", 0.9208, 0.19, 0.5891], ["O", 0.2106, 0.9444, 0.9275], ["Si", 0.551, 0.2691, 0.1702], ["Si", 0.5912, 0.7277, 0.5407], ["Si", 0.9766, 0.2185, 0.0382], ["O", 0.3637, 0.2765, 0.386], ["O", 0.8437, 0.4732, 0.1333], ["O", 0.6443, 0.7914, 0.6494], ["O", 0.0036, 0.7893, 0.8661], ["O", 0.286, 0.1046, 0.0625], ["O", 0.517, 0.0138, 0.3655], ["Hf", 0.0272, 0.3309, 0.582], ["Si", 0.6758, 0.5241, 0.8021], ["Si", 0.5027, 0.9737, 0.8046], ["Si", 0.5302, 0.4909, 0.5856], ["O", 0.7431, 0.6416, 0.0224], ["O", 0.1787, 0.6907, 0.4729], ["O", 0.5078, 0.6266, 0.5815], ["O", 0.3209, 0.9546, 0.2477], ["O", 0.0165, 0.9756, 0.8013], ["O", 0.8027, 0.1735, 0.8131], ["O", 0.4551, 0.3938, 0.9036], ["O", 0.8956, 0.6864, 0.6473], ["O", 0.222, 0.0514, 0.6762], ["O", 0.6194, 0.0419, 0.7915], ["Si", 0.1602, 0.5507, 0.7226], ["Hf", 0.3046, 0.3609, 0.8582], ["Hf", 0.2774, 0.3901, 0.494], ["Si", 0.8212, 0.0926, 0.5687], ["O", 0.2845, 0.8547, 0.5834], ["O", 0.7691, 0.0673, 0.2407], ["O", 0.9141, 0.4476, 0.6193], ["O", 0.1097, 0.9606, 0.132], ["O", 0.4812, 0.3818, 0.2156], ["O", 0.7047, 0.148, 0.6178], ["Si", 0.6484, 0.7738, 0.7854], ["Hf", 0.9675, 0.3975, 0.305], ["O", 0.9252, 0.8163, 0.0654], ["O", 0.0498, 0.4485, 0.1686], ["Hf", 0.9539, 0.1223, 0.7717], ["O", 0.2183, 0.2907, 0.9747], ["Si", 0.9186, 0.78, 0.2016], ["Si", 0.5765, 0.3349, 0.9148], ["O", 0.0839, 0.2072, 0.1226], ["O", 0.4346, 0.9733, 0.6872], ["O", 0.8223, 0.0344, 0.4474], ["O", 0.8656, 0.999, 0.661]]}, "structure_after_r2scan": {"lattice_angstrom": [[11.703, 0.108, 0.053], [0.108, 11.78, -0.296], [0.053, -0.296, 11.943]], "sites_fractional": [["O", 0.6104, 0.6502, 0.814], ["Hf", 0.6998, 0.5267, 0.3704], ["O", 0.9073, 0.8896, 0.2803], ["O", 0.3921, 0.8918, 0.0505], ["Hf", 0.8762, 0.6955, 0.9367], ["O", 0.6579, 0.4488, 0.9067], ["Hf", 0.3784, 0.1038, 0.3406], ["O", 0.5448, 0.8553, 0.8357], ["O", 0.1489, 0.8897, 0.3372], ["Si", 0.2182, 0.1922, 0.6799], ["O", 0.8873, 0.2452, 0.3104], ["O", 0.5978, 0.259, 0.8138], ["O", 0.474, 0.1682, 0.2078], ["Si", 0.2128, 0.2242, 0.0925], ["O", 0.9589, 0.3377, 0.986], ["O", 0.5881, 0.2791, 0.0416], ["O", 0.4152, 0.0355, 0.8942], ["Si", 0.7931, 0.1926, 0.2259], ["Hf", 0.1819, 0.7309, 0.3085], ["O", 0.3165, 0.2562, 0.7481], ["O", 0.5963, 0.445, 0.4673], ["Hf", 0.9359, 0.8384, 0.7114], ["Si", 0.9067, 0.5605, 0.6933], ["O", 0.7782, 0.7994, 0.8225], ["Si", 0.7495, 0.5976, 0.1379], ["O", 0.5237, 0.8129, 0.4572], ["O", 0.0425, 0.7077, 0.2269], ["O", 0.2706, 0.3089, 0.1845], ["Hf", 0.0542, 0.9284, 0.9673], ["Si", 0.9472, 0.4591, 0.0604], ["O", 0.6997, 0.8765, 0.3444], ["O", 0.6775, 0.2707, 0.2369], ["O", 0.2027, 0.2474, 0.5587], ["O", 0.3086, 0.7404, 0.1984], ["O", 0.2948, 0.472, 0.347], ["Si", 0.6829, 0.1599, 0.7628], ["O", 0.2303, 0.5137, 0.83], ["Si", 0.8, 0.9649, 0.331], ["O", 0.0655, 0.8259, 0.6085], ["Si", 0.3277, 0.9821, 0.6045], ["O", 0.6468, 0.5668, 0.2206], ["Si", 0.3898, 0.846, 0.1758], ["Si", 0.3253, 0.9922, 0.9858], ["O", 0.9688, 0.5679, 0.9889], ["O", 0.0897, 0.2333, 0.7341], ["O", 0.024, 0.5663, 0.7656], ["O", 0.8271, 0.6863, 0.2142], ["Si", 0.3555, 0.3649, 0.2763], ["Si", 0.562, 0.8855, 0.3502], ["O", 0.1568, 0.4551, 0.6265], ["O", 0.2012, 0.1109, 0.2989], ["O", 0.6138, 0.4665, 0.6874], ["O", 0.5122, 0.8279, 0.2332], ["Si", 0.1795, 0.9852, 0.2476], ["O", 0.6947, 0.6653, 0.4623], ["O", 0.4045, 0.4369, 0.5865], ["O", 0.8082, 0.5506, 0.7932], ["O", 0.85, 0.1926, 0.1018], ["O", 0.343, 0.0494, 0.4935], ["O", 0.8604, 0.4808, 0.3704], ["O", 0.2076, 0.6711, 0.6821], ["O", 0.0836, 0.3683, 0.4345], ["O", 0.9969, 0.1101, 0.9506], ["Si", 0.1861, 0.7609, 0.5843], ["O", 0.9265, 0.1841, 0.5948], ["O", 0.2141, 0.9349, 0.9277], ["Si", 0.5531, 0.2703, 0.1742], ["Si", 0.5928, 0.7276, 0.5357], ["Si", 0.9705, 0.2147, 0.0422], ["O", 0.3611, 0.2797, 0.3845], ["O", 0.8181, 0.4747, 0.1139], ["O", 0.6461, 0.7924, 0.6459], ["O", 0.0006, 0.7866, 0.8633], ["O", 0.2818, 0.1047, 0.0628], ["O", 0.5222, 0.0145, 0.3627], ["Hf", 0.0304, 0.3244, 0.5857], ["Si", 0.6688, 0.5262, 0.7996], ["Si", 0.503, 0.9799, 0.8003], ["Si", 0.5305, 0.4922, 0.5805], ["O", 0.7352, 0.6597, 0.0218], ["O", 0.1892, 0.6871, 0.4658], ["O", 0.5085, 0.6293, 0.5771], ["O", 0.3252, 0.9564, 0.2414], ["O", 0.0208, 0.9705, 0.8009], ["O", 0.8079, 0.1744, 0.8185], ["O", 0.4475, 0.3945, 0.9253], ["O", 0.8895, 0.6819, 0.643], ["O", 0.2283, 0.0566, 0.6783], ["O", 0.6229, 0.0447, 0.7952], ["Si", 0.1571, 0.5564, 0.7276], ["Hf", 0.2977, 0.3698, 0.8707], ["Hf", 0.2718, 0.3963, 0.495], ["Si", 0.824, 0.09, 0.5739], ["O", 0.2868, 0.8527, 0.5866], ["O", 0.7657, 0.0621, 0.2468], ["O", 0.9125, 0.4424, 0.6187], ["O", 0.1102, 0.9593, 0.1326], ["O", 0.4799, 0.3851, 0.2211], ["O", 0.7064, 0.1497, 0.6252], ["Si", 0.6466, 0.7762, 0.7809], ["Hf", 0.9779, 0.3828, 0.3079], ["O", 0.931, 0.813, 0.0644], ["O", 0.0294, 0.4471, 0.168], ["Hf", 0.9616, 0.1201, 0.7746], ["O", 0.2094, 0.2918, 0.9781], ["Si", 0.9274, 0.7769, 0.1974], ["Si", 0.5752, 0.3419, 0.9251], ["O", 0.0775, 0.2122, 0.1288], ["O", 0.4424, 0.9799, 0.6799], ["O", 0.8247, 0.0322, 0.4507], ["O", 0.8675, 0.9967, 0.6629]]}, "run_times": ["r²SCAN and HSE06 on the channel's crystal in our DFT code (8 atoms): 46 s on 16 vCPUs (Intel Xeon).", "melt, quench and vibrations of the glass with PET-MAD, 6 runs (111 atoms): 2,100 to 2,562 s each on 4 vCPUs (AMD EPYC).", "r²SCAN relaxation of the glass in our DFT code, 6 runs (111 atoms): 136 to 384 s each on 16 vCPUs (AMD EPYC, Intel Xeon).", "levels of the glass in our DFT code, once with HSE06 and twice with dielectric-dependent PBE0, 6 runs (111 atoms): 381 to 595 s each on 16 vCPUs (AMD EPYC, Intel Xeon).", "melt and quench of the insulator on the channel with PET-MAD, 10 runs (241 atoms): 856 to 1,447 s each on 16 vCPUs (AMD EPYC, Intel Xeon).", "r²SCAN relaxation of the stack in our DFT code, 10 runs (241 atoms): 224 to 733 s each on 16 vCPUs (AMD EPYC, Intel Xeon)."]}